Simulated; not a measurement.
{"formula": "Ga8SbAs7", "space_group": "F-43m", "property": "point defect", "of": {"defect": "As vacancy", "site": ["As", "24g", 0.0001, 0.25, 0.25]}, "method": {"name": "r²SCAN supercell at one k-point, searched from several starting structures in PBEsol, corrected for its size, and set against HSE06's band edges, with the energies of the states that are stable or nearly so from a larger supercell of 128 atoms", "program": "VASP 6.6.1, with our DFT code for the band edges and the permittivity, and pydefect 0.10.1 for the correction", "known_error": "Seven anion vacancies' levels were 0.6 eV from measured ones on average; formation energies were 0.5 eV off for Schottky and Frenkel pairs, nearly all in halides, and a like calculation of neutral oxygen vacancies was 0.8 eV off; those tests had no larger supercell."}, "notes": ["An element's sites are numbered in the order in which the structure lists them.", "The remaining notes are on the crystal's structure and ground state.", "With spin–orbit coupling a gap in r²SCAN is usually too narrow, so it needn't be nearer the real one than the gap without."], "caution": "Some of these results are doubtful; see the notes after them.", "structure": {"cell": {"a": 11.455}, "sites": [["Ga", "16e", 0.1295, 0.1295, 0.1295], ["Ga", "16e", 0.6247, 0.6247, 0.6247], ["Sb", "4a", 0, 0, 0], ["As", "4b", 0.5, 0.5, 0.5], ["As", "24g", 0.0001, 0.25, 0.25]], "relaxed_in": "r²SCAN", "starting_structure": "an ordered model of a disordered alloy, made by putting other elements into a structure from the Materials Project or the Crystallography Open Database and relaxing it with the learned potential PET-OMat"}, "values": {"host_band_gap_eV": 0.91, "stable_charges": [1, 0], "further_charges_may_be_stable": true, "transition_levels": [{"charges": "+1/0", "above_valence_band_eV": 0.91, "below_conduction_band_eV": 0.01, "kind": "shallow donor"}], "formation_energy_with_fermi_level_at_valence_band_top_eV": {"+1": 1.78, "0": 2.69}, "formation_energy_with_fermi_level_in_mid_gap_eV": 2.24, "growth_for_these_energies": {"favours_the_defect": "most", "chemical_potentials_from_elements_at_0_K_eV": {"As": -0.91}, "in_equilibrium_with": ["the phases into which the crystal would decompose, in its place", "elemental Ga", "solid GaSb from the Materials Project"]}, "opposite_growth": {"chemical_potentials_from_elements_at_0_K_eV": {"As": -0.44}, "in_equilibrium_with": ["the phases into which the crystal would decompose, in its place", "elemental Sb", "solid GaAs from the Materials Project"], "adds_to_formation_energy_eV": 0.47}}, "ground_state": {"method": "r²SCAN", "program": "our DFT code", "energy_above_hull_meV_per_atom": 18, "magnetic_order": "none"}, "notes_on_the_results": {"notes": ["Charges from +3 to +1 were calculated, in a supercell of 64 atoms whose images lie 11.5 Å apart. There, at one mean-value k-point, away from Γ, VASP relaxed twelve defect structures with PBEsol, and then, with r²SCAN, the best at each charge that the defect held. A relaxation stops, often at its first step in the second functional, once it is predicted to gain under 4 meV more in the first or 8 meV in the second, and that gain is counted. One that runs out of steps may have up to 50 meV left. The size correction (after Kumagai and Oba) uses a static permittivity of 13.2, from our DFT code's perturbation theory with r²SCAN. That functional gives this crystal a direct gap of only 0.55 eV, so the permittivity is a rough one, from a coarse k-mesh that avoids the points of high symmetry. Each of two sites of As had its own search through the charges. The numbers here are for the site As2, on which the defect costs least in r²SCAN, to within 0.1 eV, in mid-gap.", "Aligned by the mean electrostatic potential, HSE06's valence-band top lies 0.16 eV below r²SCAN's, and its conduction-band bottom 0.23 eV above r²SCAN's, whose gap is 0.53 eV with the supercell's settings. These values leave out spin–orbit coupling, which narrows the ground state's gap by 0.14 eV. Unless it is said below, a deep level stays put while those edges move, so its depth changes by that edge's shift.", "With r²SCAN, VASP also relaxed the states that are stable or nearly so in a larger supercell, of 128 atoms whose images lie 16.2 Å apart, and corrected them likewise. That changed their energies by +0.09 eV at +1. The results include those changes, while the structures and any other state's energy are the first cell's. Counting from the valence-band top, the first cell alone gave (+1/0) shallow, under 0.01 eV from the conduction-band bottom by a hydrogen-like model.", "The level (+1/0) is shallow: no supercell had that charge, and a hydrogen-like model with a calculated band mass of 0.07 free-electron masses binds it by under 0.01 eV.", "At a charge of +1, its 4 nearest Ga (at first 2.45 to 2.48 Å away) move by up to 0.6 Å outwards and 0.4 Å inwards.", "These energies put the crystal 18 meV per atom above its competing phases of other formulas, which is within the functional's error, so it is taken as level with them, which narrows the chemical potentials' range or fixes them.", "No run was made at a charge of 0, so a deeper state there isn't ruled out. No run was made at a negative charge, since the search stops where PBEsol shows no level of the defect's own for more electrons, so such a state isn't ruled out.", "The levels on the other site are only for information, and are from r²SCAN's energies in the first supercell, counted from HSE06's valence-band top. On As1 it costs 0.67 eV more in mid-gap, and has (+1/0) not settled. So a lower state on another site may have been missed.", "A separate search, for the crystal's doping limits, found this defect lower in the first supercell, with a formation energy at the valence-band top of 2.82 eV at a charge of −1 and 3.91 eV at −2, though perhaps on another site. So a stable charge or a level may be missing or wrong here.", "The remaining notes are on the crystal's structure and ground state.", "Without spin–orbit coupling, a narrow gap in r²SCAN of a compound of Sb, Te, Hg or Tl can be too wide as well as too narrow."]}, "run_times": {"this_property": ["Our DFT code, r²SCAN single point (16 atoms, 3×3×3 k-mesh): 9 s on 4 vCPUs (Intel Xeon Platinum 8488C).", "Our DFT code, HSE06 single point (16 atoms, 4×4×4 k-mesh): 40 s on 16 vCPUs (AMD EPYC).", "Our DFT code, r²SCAN single point with band energies (16 atoms, 4×4×4 k-mesh, bands at 4 k-points): 15 s on 4 vCPUs (Intel Xeon 6975P-C).", "Our DFT code, r²SCAN DFPT permittivity and Born charges with their ground state (16 atoms, 3×3×3 k-mesh): 7.4 min on 4 vCPUs (Intel Xeon Platinum 8175M).", "Our DFT code, r²SCAN DFPT Γ-point phonons with their ground state (16 atoms, 3×3×3 k-mesh): 15 min on 16 vCPUs (AMD EPYC).", "pydefect, finite-size charge corrections, 15 runs: 2 to 4 s each on 4 vCPUs (AMD EPYC), summing to 45 s.", "Its runs, timed or not, include those on the perfect crystal, and any on an element, but not those behind its hull of competing phases."]}}